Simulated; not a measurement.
{"material": "amorphous Mg₀.₈Hf₀.₂O₁.₂ on Si", "family": "amorphous insulators on silicon, germanium and other cubic channels", "design": {"channel": "Si", "host": "Mg", "guest": "Hf", "share": 0.2, "nitrogen": 0}, "what": "one periodic stack of amorphous Mg₀.₈Hf₀.₂O₁.₂ and Si(001), with two interfaces", "formula": "Hf12Mg48O88Si88", "method": "A stack is periodic, with two abrupt interfaces on Si(001), and has no native oxide, interlayer, hydrogen or fixed charge. The insulator has just enough extra anions to take the electrons of the faces' cut bonds. The insulator was melted and quenched between the faces by the learned potential PET-MAD, with every mass set to 25 u, under restraints that keep the channel whole, its back bonds free of anions, the anions apart and the film unpolarised. Then r²SCAN relaxed it for up to about eight steps at one k-point, with the channel's inner planes held, and lined up the two sides by the potentials at their atoms. The insulator's edges are medians over 6 cells of the glass alone, which PET-MAD quenched and r²SCAN relaxed. They are from PBE0 with 1/ε∞ of exact exchange, in one snapshot of PET-MAD's zero-point and 300 K vibrations. The channel's edges are HSE06's at r²SCAN's lattice, with the valence edge raised as spin–orbit coupling raises r²SCAN's. The code is our DFT code, but for the channel's lattice and spin–orbit shift and the glass's ε∞, which are VASP's.", "check_against_measurements": {"summary": "This method failed its check, against internal photoemission from one group on 12 channels and photoemission from seven groups on silicon. Between channels, a change in the insulator's conduction edge over the channel's valence edge was 0.68 eV off (root mean square), where 0.5 was allowed and predicting no change gives 0.70. A change of insulator was 0.69 eV off for electrons, against 0.64, and 0.87 for holes, against 0.92. Without silica, both were about twice as far off as predicting no change. Against internal photoemission, the conduction edges of insulators other than silica lay 0.5 eV too low on silicon, on average, and 0.5 eV too high on germanium. Barriers for holes were 0.7 eV too high on average, and Al₂O₃'s and HfO₂'s on silicon 0.9 to 2.3 eV too high. Nine of the alloy channels weren't compared, SiGe among them. The channel's gap, which the barrier for electrons subtracts, is unchecked, as are the density, the permittivity and the bonds.", "properties": {}}, "caveats": ["The potential feels no long-range field, and it sets where the ions near the interface end up, and so the interface's dipole. Melting eight pairs again in r²SCAN moved their mean barriers by up to 0.7 eV, and the standard errors leave that out.", "A stack has a gap if r²SCAN gives it over 0.3 eV at its one k-point. The others are averaged in, and the mean is unsound if they are the majority.", "By our own rule, a cell is partly crystallised if its cations' strongest Bragg peak is over half a perfect crystal's. Glassy ones have 0.15 to 0.4 of it, and some lie between.", "The hybrid's gaps of these glasses can miss those of real films by about 2 eV either way. Silica's is 9.9 eV against a measured 8.9 (Afanas'ev and Stesmans, 2000)."], "against_photoemission": "This very pair wasn't compared. In the check's MgO on Si, the insulator's conduction edge over the channel's valence edge is 0.80 eV below one group's measured value, and the barrier for holes is 0.31 eV above what follows from that group's gap of the insulator. This design may miss by another amount.", "this_stack": {"electron_barrier_ev": 1.45, "hole_barrier_ev": 3.371, "r2scan_gap_at_one_k_point_ev": 1.252}, "mean_of_all_stacks": {"electron_barrier_ev": 1.344, "hole_barrier_ev": 3.477, "percent_with_a_gap": 100.0}, "partly_crystallised": false, "strongest_bragg_peak_of_the_cations": 0.207, "mean_atom_of_the_channel_faces": {"bonds_to_insulator_anions": 2.0, "bonds_to_insulator_cations": 0.125, "bonds_along_the_face": 0.0, "share_with_under_four_bonds": 0.0}, "largest_force_left_ev_angstrom": 0.094, "quench_ps": 13.8, "structure_from_learned_potential": {"lattice_angstrom": [[10.88, 0.0, 0.0], [0.0, 10.88, 0.0], [0.0, 0.0, 31.32]], "sites_fractional": [["Si", 0.9685, 0.9808, 0.4371], ["Si", 0.2716, 0.2671, 0.4376], ["Si", 0.9966, 0.4721, 0.4409], ["Si", 0.2758, 0.7653, 0.4352], ["Si", 0.4874, 0.9675, 0.43], ["Si", 0.7747, 0.2738, 0.4377], ["Si", 0.4904, 0.4763, 0.439], ["Si", 0.7734, 0.762, 0.4251], ["Si", 0.1302, 0.3708, 0.393], ["Si", 0.378, 0.1233, 0.3936], ["Si", 0.1234, 0.8749, 0.3955], ["Si", 0.3806, 0.619, 0.3937], ["Si", 0.6288, 0.3736, 0.3935], ["Si", 0.8723, 0.1258, 0.3924], ["Si", 0.6271, 0.8686, 0.3844], ["Si", 0.8934, 0.6159, 0.3926], ["Si", 0.0016, 0.2487, 0.3487], ["Si", 0.2472, 0.0014, 0.3497], ["Si", 0.0052, 0.7505, 0.3485], ["Si", 0.2507, 0.5002, 0.3489], ["Si", 0.5022, 0.2492, 0.349], ["Si", 0.7504, 0.0044, 0.3463], ["Si", 0.4967, 0.7425, 0.3461], ["Si", 0.7527, 0.5012, 0.3492], ["Si", 0.125, 0.125, 0.3039], ["Si", 0.375, 0.375, 0.3039], ["Si", 0.125, 0.625, 0.3039], ["Si", 0.375, 0.875, 0.3039], ["Si", 0.625, 0.125, 0.3039], ["Si", 0.875, 0.375, 0.3039], ["Si", 0.625, 0.625, 0.3039], ["Si", 0.875, 0.875, 0.3039], ["Si", 0.0, 0.0, 0.2605], ["Si", 0.25, 0.25, 0.2605], ["Si", 0.0, 0.5, 0.2605], ["Si", 0.25, 0.75, 0.2605], ["Si", 0.5, 0.0, 0.2605], ["Si", 0.75, 0.25, 0.2605], ["Si", 0.5, 0.5, 0.2605], ["Si", 0.75, 0.75, 0.2605], ["Si", 0.125, 0.375, 0.2171], ["Si", 0.375, 0.125, 0.2171], ["Si", 0.125, 0.875, 0.2171], ["Si", 0.375, 0.625, 0.2171], ["Si", 0.625, 0.375, 0.2171], ["Si", 0.875, 0.125, 0.2171], ["Si", 0.625, 0.875, 0.2171], ["Si", 0.875, 0.625, 0.2171], ["Si", 0.0, 0.25, 0.1737], ["Si", 0.25, 0.0, 0.1737], ["Si", 0.0, 0.75, 0.1737], ["Si", 0.25, 0.5, 0.1737], ["Si", 0.5, 0.25, 0.1737], ["Si", 0.75, 0.0, 0.1737], ["Si", 0.5, 0.75, 0.1737], ["Si", 0.75, 0.5, 0.1737], ["Si", 0.125, 0.125, 0.1303], ["Si", 0.375, 0.375, 0.1303], ["Si", 0.125, 0.625, 0.1303], ["Si", 0.375, 0.875, 0.1303], ["Si", 0.625, 0.125, 0.1303], ["Si", 0.875, 0.375, 0.1303], ["Si", 0.625, 0.625, 0.1303], ["Si", 0.875, 0.875, 0.1303], ["Si", 0.9978, 0.0031, 0.0849], ["Si", 0.2495, 0.2522, 0.0868], ["Si", 0.995, 0.5058, 0.0883], ["Si", 0.241, 0.7574, 0.0886], ["Si", 0.5067, 0.9956, 0.0864], ["Si", 0.75, 0.2517, 0.0859], ["Si", 0.4974, 0.5022, 0.0865], ["Si", 0.7483, 0.7533, 0.0839], ["Si", 0.1196, 0.3827, 0.0465], ["Si", 0.3837, 0.1276, 0.0463], ["Si", 0.1246, 0.8808, 0.041], ["Si", 0.3626, 0.6305, 0.0478], ["Si", 0.6234, 0.379, 0.0427], ["Si", 0.8799, 0.1325, 0.0403], ["Si", 0.6252, 0.8743, 0.0366], ["Si", 0.8762, 0.6276, 0.0413], ["Si", 0.9878, 0.2849, 0.9985], ["Si", 0.2796, 0.9895, 0.0032], ["Si", 0.022, 0.7331, 0.9979], ["Si", 0.2234, 0.5241, 0.0035], ["Si", 0.5187, 0.2342, 1.0], ["Si", 0.7344, 0.0341, 0.9959], ["Si", 0.4595, 0.7623, 0.0007], ["Si", 0.7682, 0.4814, 0.9994], ["Mg", 0.1216, 0.3555, 0.7856], ["Mg", 0.0616, 0.3519, 0.8964], ["O", 0.829, 0.2263, 0.7394], ["Mg", 0.0804, 0.372, 0.537], ["O", 0.6982, 0.5193, 0.5621], ["O", 0.1344, 0.3278, 0.6349], ["O", 0.0118, 0.0587, 0.8819], ["O", 0.7903, 0.0065, 0.9482], ["Mg", 0.172, 0.6068, 0.7344], ["O", 0.9391, 0.654, 0.6303], ["Mg", 0.5887, 0.3166, 0.9077], ["Mg", 0.0227, 0.1485, 0.8282], ["Mg", 0.2848, 0.1083, 0.7584], ["O", 0.6037, 0.1413, 0.8809], ["O", 0.6496, 0.783, 0.5497], ["O", 0.1149, 0.7778, 0.7252], ["O", 0.8028, 0.526, 0.8367], ["O", 0.1369, 0.0696, 0.7085], ["O", 0.7969, 0.7914, 0.7967], ["O", 0.1368, 0.7204, 0.5633], ["Mg", 0.2511, 0.7291, 0.6129], ["Mg", 0.1612, 0.8526, 0.7815], ["Mg", 0.4457, 0.2015, 0.674], ["Mg", 0.8306, 0.8471, 0.9218], ["O", 0.2178, 0.243, 0.8922], ["O", 0.7198, 0.5253, 0.9534], ["O", 0.6238, 0.3612, 0.8019], ["O", 0.8532, 0.4626, 0.7642], ["Mg", 0.3508, 0.8234, 0.8701], ["Mg", 0.2605, 0.8297, 0.5321], ["O", 0.522, 0.2672, 0.5385], ["Mg", 0.6751, 0.3605, 0.5344], ["Hf", 0.1847, 0.0417, 0.9025], ["O", 0.0549, 0.4947, 0.4881], ["Mg", 0.0011, 0.7898, 0.5957], ["O", 0.7624, 0.2423, 0.5794], ["Mg", 0.5952, 0.1146, 0.517], ["Mg", 0.5929, 0.4249, 0.6564], ["Mg", 0.5726, 0.2036, 0.5983], ["Mg", 0.3799, 0.5461, 0.9225], ["O", 0.9712, 0.4365, 0.5856], ["O", 0.8828, 0.3753, 0.4487], ["Mg", 0.1754, 0.5936, 0.5213], ["Mg", 0.9548, 0.9833, 0.651], ["O", 0.0637, 0.2705, 0.9546], ["O", 0.7927, 0.6907, 0.7158], ["O", 0.3159, 0.9285, 0.7486], ["Mg", 0.3096, 0.2137, 0.8411], ["Mg", 0.9608, 0.7027, 0.6915], ["Mg", 0.1405, 0.1037, 0.5186], ["Mg", 0.3763, 0.9811, 0.5895], ["Mg", 0.3748, 0.3441, 0.5166], ["Mg", 0.6912, 0.8802, 0.4935], ["O", 0.7758, 0.3157, 0.8872], ["O", 0.1309, 0.6327, 0.9815], ["O", 0.5135, 0.7587, 0.8825], ["O", 0.1802, 0.1919, 0.8004], ["Hf", 0.9273, 0.2674, 0.6073], ["O", 0.2556, 0.5631, 0.6393], ["O", 0.6218, 0.8376, 0.6349], ["Hf", 0.6575, 0.79, 0.8443], ["Mg", 0.2958, 0.4025, 0.6108], ["O", 0.0117, 0.2062, 0.5517], ["O", 0.5827, 0.6597, 0.7989], ["O", 0.3599, 0.6357, 0.7389], ["O", 0.3524, 0.7919, 0.665], ["O", 0.4591, 0.3255, 0.6279], ["O", 0.8569, 0.8775, 0.4475], ["O", 0.574, 0.326, 0.71], ["O", 0.2603, 0.6181, 0.8831], ["O", 0.2, 0.8583, 0.9065], ["O", 0.5646, 0.9988, 0.4723], ["Mg", 0.3873, 0.6208, 0.6775], ["O", 0.0284, 0.7456, 0.8465], ["Mg", 0.9881, 0.5554, 0.8296], ["O", 0.9978, 0.3421, 0.8333], ["O", 0.007, 0.53, 0.8959], ["O", 0.25, 0.9997, 0.5467], ["O", 0.1036, 0.873, 0.6414], ["O", 0.3793, 0.3729, 0.4515], ["Mg", 0.8206, 0.5237, 0.8998], ["O", 0.5764, 0.841, 0.7218], ["O", 0.0179, 0.9932, 0.7879], ["O", 0.4362, 0.1692, 0.7964], ["Hf", 0.8046, 0.3434, 0.8169], ["O", 0.797, 0.3841, 0.658], ["O", 0.0348, 0.5304, 0.6987], ["O", 0.1322, 0.5344, 0.7904], ["O", 0.528, 0.4841, 0.8927], ["O", 0.3564, 0.0346, 0.6559], ["O", 0.3839, 0.7936, 0.5772], ["Mg", 0.5197, 0.9469, 0.6709], ["O", 0.2773, 0.4524, 0.9622], ["Mg", 0.5023, 0.0541, 0.8391], ["O", 0.8758, 0.9208, 0.6015], ["O", 0.7358, 0.2341, 0.4866], ["Mg", 0.6493, 0.6241, 0.516], ["Mg", 0.282, 0.5844, 0.8196], ["Mg", 0.7579, 0.8572, 0.7403], ["Hf", 0.1018, 0.6955, 0.9016], ["Mg", 0.762, 0.6187, 0.7757], ["O", 0.4733, 0.6652, 0.9621], ["O", 0.835, 0.1554, 0.8261], ["O", 0.3033, 0.7664, 0.8117], ["O", 0.333, 0.2522, 0.7213], ["O", 0.629, 0.1384, 0.9863], ["O", 0.0013, 0.0475, 0.4821], ["O", 0.9327, 0.1617, 0.6606], ["O", 0.2387, 0.7172, 0.4823], ["Mg", 0.0777, 0.5129, 0.6351], ["Mg", 0.5475, 0.5049, 0.8315], ["O", 0.0542, 0.2893, 0.7315], ["O", 0.5438, 0.5041, 0.4862], ["O", 0.5457, 0.0375, 0.576], ["Mg", 0.8305, 0.5373, 0.6019], ["O", 0.6027, 0.1126, 0.6598], ["Mg", 0.1727, 0.2406, 0.6868], ["Mg", 0.6037, 0.6385, 0.9221], ["Mg", 0.2686, 0.2715, 0.9518], ["O", 0.7015, 0.7168, 0.4674], ["O", 0.3858, 0.4358, 0.8062], ["O", 0.7794, 0.9323, 0.8671], ["O", 0.2491, 0.4375, 0.5488], ["O", 0.7496, 0.0104, 0.5286], ["Hf", 0.2297, 0.9092, 0.6868], ["Hf", 0.9676, 0.0969, 0.7353], ["Mg", 0.7165, 0.2114, 0.6911], ["O", 0.3317, 0.0299, 0.8633], ["O", 0.752, 0.7051, 0.8961], ["Hf", 0.4725, 0.3224, 0.7646], ["O", 0.3787, 0.8724, 0.4455], ["Hf", 0.9135, 0.394, 0.7116], ["O", 0.9759, 0.7751, 0.9499], ["Hf", 0.6993, 0.9284, 0.5849], ["Mg", 0.533, 0.7168, 0.5984], ["Mg", 0.9208, 0.8871, 0.8282], ["O", 0.238, 0.0792, 0.9632], ["Hf", 0.4461, 0.7868, 0.7672], ["O", 0.5498, 0.5963, 0.651], ["Hf", 0.7809, 0.116, 0.8854], ["Mg", 0.8692, 0.1344, 0.5194], ["O", 0.3732, 0.881, 0.9861], ["O", 0.5398, 0.9024, 0.8111], ["Mg", 0.6514, 0.7173, 0.68], ["O", 0.8726, 0.3772, 0.988], ["O", 0.4598, 0.2777, 0.9548], ["O", 0.2268, 0.2358, 0.4863], ["O", 0.876, 0.96, 0.7087]]}, "structure_after_r2scan": {"lattice_angstrom": [[10.88, 0.0, 0.0], [0.0, 10.88, 0.0], [0.0, 0.0, 31.32]], "sites_fractional": [["Si", 0.967, 0.9767, 0.436], ["Si", 0.2675, 0.2703, 0.4365], ["Si", 0.997, 0.4723, 0.4379], ["Si", 0.2737, 0.7653, 0.4344], ["Si", 0.4859, 0.9677, 0.4304], ["Si", 0.7781, 0.2722, 0.4364], ["Si", 0.4825, 0.4802, 0.4372], ["Si", 0.77, 0.7608, 0.4246], ["Si", 0.1301, 0.3716, 0.3906], ["Si", 0.3764, 0.1236, 0.3943], ["Si", 0.1225, 0.8739, 0.3948], ["Si", 0.3766, 0.6207, 0.3922], ["Si", 0.6277, 0.3747, 0.3945], ["Si", 0.8734, 0.1242, 0.3917], ["Si", 0.6252, 0.8694, 0.3844], ["Si", 0.8915, 0.6167, 0.3921], ["Si", 0.0008, 0.2478, 0.3477], ["Si", 0.2476, 0.001, 0.3495], ["Si", 0.0043, 0.7503, 0.3479], ["Si", 0.2501, 0.5004, 0.3474], ["Si", 0.5012, 0.2494, 0.3493], ["Si", 0.7499, 0.0035, 0.346], ["Si", 0.4965, 0.7431, 0.3456], ["Si", 0.7518, 0.5003, 0.349], ["Si", 0.125, 0.125, 0.3039], ["Si", 0.375, 0.375, 0.3039], ["Si", 0.125, 0.625, 0.3039], ["Si", 0.375, 0.875, 0.3039], ["Si", 0.625, 0.125, 0.3039], ["Si", 0.875, 0.375, 0.3039], ["Si", 0.625, 0.625, 0.3039], ["Si", 0.875, 0.875, 0.3039], ["Si", 0.0, 0.0, 0.2605], ["Si", 0.25, 0.25, 0.2605], ["Si", 0.0, 0.5, 0.2605], ["Si", 0.25, 0.75, 0.2605], ["Si", 0.5, 0.0, 0.2605], ["Si", 0.75, 0.25, 0.2605], ["Si", 0.5, 0.5, 0.2605], ["Si", 0.75, 0.75, 0.2605], ["Si", 0.125, 0.375, 0.2171], ["Si", 0.375, 0.125, 0.2171], ["Si", 0.125, 0.875, 0.2171], ["Si", 0.375, 0.625, 0.2171], ["Si", 0.625, 0.375, 0.2171], ["Si", 0.875, 0.125, 0.2171], ["Si", 0.625, 0.875, 0.2171], ["Si", 0.875, 0.625, 0.2171], ["Si", 0.0, 0.25, 0.1737], ["Si", 0.25, 0.0, 0.1737], ["Si", 0.0, 0.75, 0.1737], ["Si", 0.25, 0.5, 0.1737], ["Si", 0.5, 0.25, 0.1737], ["Si", 0.75, 0.0, 0.1737], ["Si", 0.5, 0.75, 0.1737], ["Si", 0.75, 0.5, 0.1737], ["Si", 0.125, 0.125, 0.1303], ["Si", 0.375, 0.375, 0.1303], ["Si", 0.125, 0.625, 0.1303], ["Si", 0.375, 0.875, 0.1303], ["Si", 0.625, 0.125, 0.1303], ["Si", 0.875, 0.375, 0.1303], ["Si", 0.625, 0.625, 0.1303], ["Si", 0.875, 0.875, 0.1303], ["Si", 0.9978, 0.0019, 0.085], ["Si", 0.2503, 0.251, 0.0871], ["Si", 0.9959, 0.5048, 0.0884], ["Si", 0.2424, 0.7548, 0.0882], ["Si", 0.5071, 0.9944, 0.0862], ["Si", 0.7492, 0.2511, 0.0857], ["Si", 0.4978, 0.501, 0.0864], ["Si", 0.7482, 0.7531, 0.0841], ["Si", 0.1203, 0.3798, 0.0469], ["Si", 0.3816, 0.1251, 0.0462], ["Si", 0.123, 0.8773, 0.0409], ["Si", 0.3625, 0.6262, 0.047], ["Si", 0.6208, 0.3767, 0.0418], ["Si", 0.8773, 0.129, 0.0402], ["Si", 0.6244, 0.8716, 0.0359], ["Si", 0.8742, 0.6251, 0.0418], ["Si", 0.9858, 0.282, 0.0001], ["Si", 0.2788, 0.9846, 0.0036], ["Si", 0.0198, 0.7281, 0.9983], ["Si", 0.2224, 0.5196, 0.0028], ["Si", 0.5154, 0.2298, 0.9992], ["Si", 0.7322, 0.0314, 0.9954], ["Si", 0.4587, 0.7589, 0.0002], ["Si", 0.7682, 0.479, 0.9994], ["Mg", 0.1192, 0.3508, 0.7837], ["Mg", 0.0414, 0.3383, 0.8978], ["O", 0.8282, 0.2304, 0.7417], ["Mg", 0.1089, 0.3545, 0.5248], ["O", 0.7121, 0.5142, 0.5574], ["O", 0.1364, 0.3188, 0.6325], ["O", 0.0059, 0.0487, 0.8832], ["O", 0.7869, 0.0011, 0.9476], ["Mg", 0.17, 0.6018, 0.7331], ["O", 0.9448, 0.6543, 0.628], ["Mg", 0.5911, 0.3074, 0.9081], ["Mg", 0.0228, 0.1459, 0.8318], ["Mg", 0.2949, 0.1022, 0.7597], ["O", 0.6032, 0.1374, 0.8794], ["O", 0.6546, 0.7811, 0.5509], ["O", 0.1113, 0.7721, 0.7229], ["O", 0.8003, 0.5094, 0.8327], ["O", 0.1145, 0.0588, 0.7018], ["O", 0.7972, 0.7875, 0.7958], ["O", 0.1363, 0.7249, 0.5621], ["Mg", 0.2525, 0.7277, 0.611], ["Mg", 0.1619, 0.8478, 0.779], ["Mg", 0.455, 0.2142, 0.6758], ["Mg", 0.8264, 0.8397, 0.9212], ["O", 0.2018, 0.2332, 0.8905], ["O", 0.7209, 0.5245, 0.9535], ["O", 0.621, 0.3493, 0.8026], ["O", 0.8439, 0.4622, 0.7564], ["Mg", 0.3435, 0.8076, 0.8708], ["Mg", 0.2639, 0.829, 0.5306], ["O", 0.5395, 0.275, 0.5378], ["Mg", 0.7025, 0.3514, 0.5347], ["Hf", 0.179, 0.029, 0.9036], ["O", 0.0599, 0.4937, 0.4845], ["Mg", 0.002, 0.7957, 0.596], ["O", 0.7816, 0.2347, 0.5762], ["Mg", 0.6015, 0.1165, 0.5165], ["Mg", 0.6028, 0.4285, 0.6574], ["Mg", 0.5784, 0.2091, 0.5981], ["Mg", 0.3819, 0.5402, 0.9217], ["O", 0.9817, 0.4386, 0.5815], ["O", 0.8833, 0.3764, 0.4473], ["Mg", 0.1685, 0.5945, 0.5211], ["Mg", 0.972, 0.9971, 0.6547], ["O", 0.0619, 0.2635, 0.9563], ["O", 0.7947, 0.7016, 0.7139], ["O", 0.3114, 0.9259, 0.7469], ["Mg", 0.298, 0.1996, 0.8409], ["Mg", 0.9605, 0.6926, 0.6895], ["Mg", 0.1452, 0.0952, 0.5146], ["Mg", 0.3815, 0.9816, 0.5879], ["Mg", 0.4141, 0.3857, 0.5169], ["Mg", 0.6871, 0.877, 0.4941], ["O", 0.7859, 0.3016, 0.8945], ["O", 0.128, 0.6276, 0.9811], ["O", 0.5107, 0.7471, 0.8797], ["O", 0.171, 0.181, 0.7972], ["Hf", 0.9499, 0.2707, 0.6021], ["O", 0.2576, 0.559, 0.6365], ["O", 0.6215, 0.8443, 0.6348], ["Hf", 0.6569, 0.7868, 0.843], ["Mg", 0.2988, 0.399, 0.6084], ["O", 0.0266, 0.2008, 0.5485], ["O", 0.5829, 0.6555, 0.7962], ["O", 0.3567, 0.6359, 0.7367], ["O", 0.3532, 0.7866, 0.6624], ["O", 0.4642, 0.3282, 0.6267], ["O", 0.8547, 0.8752, 0.4463], ["O", 0.5544, 0.3501, 0.7113], ["O", 0.2589, 0.6139, 0.883], ["O", 0.1934, 0.8476, 0.9073], ["O", 0.5614, 0.9976, 0.4735], ["Mg", 0.3891, 0.6153, 0.6757], ["O", 0.0227, 0.7325, 0.8486], ["Mg", 0.9858, 0.5442, 0.8304], ["O", 0.993, 0.3369, 0.8304], ["O", 0.0018, 0.5176, 0.8959], ["O", 0.2597, 0.0001, 0.5436], ["O", 0.1095, 0.8741, 0.6392], ["O", 0.3769, 0.372, 0.4514], ["Mg", 0.8134, 0.5053, 0.8976], ["O", 0.5737, 0.8429, 0.7215], ["O", 0.0225, 0.9803, 0.7893], ["O", 0.4294, 0.166, 0.7979], ["Hf", 0.8046, 0.3336, 0.8054], ["O", 0.7988, 0.4129, 0.6529], ["O", 0.0357, 0.5208, 0.696], ["O", 0.1289, 0.5297, 0.7894], ["O", 0.5328, 0.4762, 0.8925], ["O", 0.3563, 0.0333, 0.6553], ["O", 0.3861, 0.7939, 0.5754], ["Mg", 0.5196, 0.9514, 0.671], ["O", 0.2751, 0.4485, 0.961], ["Mg", 0.4976, 0.0484, 0.8397], ["O", 0.8788, 0.9318, 0.6062], ["O", 0.7447, 0.228, 0.4853], ["Mg", 0.6475, 0.6224, 0.5157], ["Mg", 0.2773, 0.5814, 0.8195], ["Mg", 0.7566, 0.8622, 0.7408], ["Hf", 0.0964, 0.6823, 0.9032], ["Mg", 0.7625, 0.6186, 0.7726], ["O", 0.4728, 0.6644, 0.9606], ["O", 0.8375, 0.1495, 0.824], ["O", 0.3013, 0.7623, 0.8106], ["O", 0.3295, 0.2418, 0.7213], ["O", 0.6274, 0.1362, 0.9852], ["O", 0.0018, 0.0369, 0.4817], ["O", 0.9208, 0.1812, 0.6595], ["O", 0.2367, 0.716, 0.4813], ["Mg", 0.0806, 0.5138, 0.6321], ["Mg", 0.5526, 0.5005, 0.8311], ["O", 0.0541, 0.2833, 0.7297], ["O", 0.5217, 0.5169, 0.4862], ["O", 0.5527, 0.0417, 0.5764], ["Mg", 0.835, 0.5332, 0.6012], ["O", 0.6048, 0.1162, 0.6623], ["Mg", 0.1741, 0.232, 0.6854], ["Mg", 0.6043, 0.6333, 0.9212], ["Mg", 0.2601, 0.2663, 0.9506], ["O", 0.6973, 0.715, 0.4668], ["O", 0.3854, 0.4397, 0.8057], ["O", 0.7765, 0.9259, 0.8665], ["O", 0.2612, 0.44, 0.5458], ["O", 0.754, 0.0053, 0.5281], ["Hf", 0.2344, 0.9049, 0.6847], ["Hf", 0.9776, 0.1013, 0.7423], ["Mg", 0.7581, 0.1446, 0.6892], ["O", 0.3237, 0.0219, 0.8634], ["O", 0.751, 0.6959, 0.8931], ["Hf", 0.4676, 0.3236, 0.7657], ["O", 0.3773, 0.8715, 0.4453], ["Hf", 0.9093, 0.3855, 0.7051], ["O", 0.9709, 0.7678, 0.9502], ["Hf", 0.7055, 0.9306, 0.5851], ["Mg", 0.5333, 0.7227, 0.5989], ["Mg", 0.9214, 0.8772, 0.8294], ["O", 0.2359, 0.0715, 0.9629], ["Hf", 0.447, 0.7802, 0.7669], ["O", 0.5531, 0.5996, 0.6491], ["Hf", 0.7805, 0.1132, 0.8849], ["Mg", 0.8757, 0.1282, 0.5198], ["O", 0.3718, 0.877, 0.9855], ["O", 0.5392, 0.8999, 0.8101], ["Mg", 0.6509, 0.7217, 0.6791], ["O", 0.8742, 0.3768, 0.9884], ["O", 0.4549, 0.271, 0.9538], ["O", 0.2031, 0.2387, 0.4821], ["O", 0.8562, 0.9925, 0.7112]]}, "definitions": "The barrier for holes is the channel's valence edge less the insulator's, and that for electrons is the insulator's conduction edge less the channel's. By our own rule, the glass's valence edge passes over one filled level for every 20 anions, which in oxides usually puts it 0.2 to 0.7 eV under the highest, and with nitrogen can put it further. Its conduction edge passes over up to as many empty levels that are spread over fewer than ten atoms.", "run_times": ["r²SCAN and HSE06 on the channel's crystal in our DFT code (8 atoms): 26 s on 16 vCPUs (Intel Xeon).", "melt, quench and vibrations of the glass with PET-MAD, 6 runs (121 atoms): 2,111 to 2,794 s each on 4 vCPUs (AMD EPYC).", "r²SCAN relaxation of the glass in our DFT code, 6 runs (121 atoms): 128 to 686 s each on 16 vCPUs (AMD EPYC, Intel Xeon).", "levels of the glass in our DFT code, once with HSE06 and twice with dielectric-dependent PBE0, 6 runs (121 atoms): 360 to 688 s each on 16 vCPUs (AMD EPYC, Intel Xeon).", "melt and quench of the insulator on the channel with PET-MAD, 10 runs (236 atoms): 1,014 to 1,491 s each on 16 vCPUs (AMD EPYC).", "r²SCAN relaxation of the stack in our DFT code, 10 runs (236 atoms): 115 to 279 s each on 16 vCPUs (AMD EPYC, Intel Xeon)."]}